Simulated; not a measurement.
{"formula": "Ag3VSe2S2", "space_group": "Cmm2", "property": "spin–orbit splittings at the band edges", "method": {"name": "r²SCAN with spin–orbit coupling", "program": "dft", "known_error": "In our tests on 11 semiconductors with no atom heavier than tellurium, r²SCAN's split-off energies were typically 5% under the measured ones (in Carrier and Wei, arXiv:cond-mat/0403409), while its gaps are usually too narrow, and its spin splittings have had only one test against measurement (Sakano et al., arXiv:1205.3005)."}, "notes": ["The bands, and so the gap, were made self-consistent with spin–orbit coupling, with no atom moved.", "Coordinates of k are in the reciprocal axes of the conventional cell.", "The remaining notes are on the crystal's structure and ground state.", "r²SCAN+rVV10 puts Cu's and Ag's filled d levels too high, so such a compound's gap is typically 0.6 to 1.1 eV too narrow, and can close."], "caution": "Some of these results are doubtful; see the notes after them.", "values": {"r²SCAN_gap_without_the_coupling_eV": 0.8, "r²SCAN_gap_with_the_coupling_eV": 0.79, "valence_top_at": "near k = (0, 0.97, 0.5)", "conduction_bottom_at": "Γ", "valence_spin_splitting_meV": 9, "valence_spin_splitting_coefficient_α_eV_Å": 0.22, "conduction_spin_splitting_meV": 0, "conduction_spin_splitting_coefficient_α_eV_Å": "under 0.05"}, "structure": {"cell": {"a": 8.184, "b": 8.775, "c": 5.996}, "sites": [["Ag", "2a", 0, 0, 0], ["Ag", "4c", 0.25, 0.25, 0.5033], ["V", "2a", 0, 0, 0.4994], ["Se", "4d", 0.2411, 0, 0.7286], ["S", "4e", 0, 0.2061, 0.2837]], "relaxed_in": "r²SCAN+rVV10", "starting_structure": "a calculated one from the Open Quantum Materials Database"}, "ground_state": {"method": "r²SCAN+rVV10", "program": "dft", "energy_above_hull_meV_per_atom": 102, "magnetic_order": "none"}, "notes_on_the_results": {"notes": ["r²SCAN's gap with the coupling, 0.79 eV, is well under HSE06's with spin–orbit coupling, 1.58, which can make the spin splittings many times too large.", "Without the coupling, the valence edge at the zone-boundary point k = (0, 1, 0.5) has three levels within 79 meV. With it, the second pair of levels there lies 46 meV lower than the first, and the third 97 meV lower. The closest fit to one threefold level has a split-off energy of 46 meV. That doesn't count as a value, since unrelated levels can fit so small an energy by chance.", "Without the coupling, the conduction edge isn't a threefold level that lies clear of the other bands, so it gets no split-off energy.", "Spins at the valence edge: the band's two branches lie 8.6 meV apart. The edge lies 0.020 Å⁻¹ from the zone-boundary point k = (0, 1, 0.5), where time reversal makes them meet, and 2.2 meV higher than the band there. Near that point they part by 2αk, with a linear coefficient α of 0.22 eV Å along [0 1 0], 0.06 along [1 0 0], and next to nothing at right angles to both. The spins keep mostly to one axis, along [1 0 0]. Their component along it makes up 98% of their squared length, with each direction of k weighted by its splitting squared. But the spin–orbit field that splits the branches keeps less to one axis than the spins do, since they follow it more fully along some axes than along others. The field's share, which is the largest α² over the sum of α² along α's three principal axes, is 93%, and counts as the overall share. Rashba's pattern makes up 64% of the spins' squared length, with the same weights.", "Spins at the conduction edge: the band's two branches lie within 1 meV of each other. Near Γ they have no splitting that is linear in k, or one with a coefficient under 0.05 eV Å. The fit gives about 0.007, which is too small to be resolved here."]}, "run_times": {"this_property": ["r²SCAN single point, 2 runs (8 atoms): 9 s (48 k-points) and 26 s (200 k-points) on 4 vCPUs (AMD EPYC).", "r²SCAN single point with band energies (8 atoms, 108 k-points, bands at 118 k-points): 14 s on 16 vCPUs (AMD EPYC).", "r²SCAN single point with band energies (8 atoms, 108 k-points, bands at 18 k-points): 16 s on 4 vCPUs (AMD EPYC).", "r²SCAN+SOC single point with band energies (8 atoms, 105 k-points, with a search for the band edges over many further k-points): 38 s on 16 vCPUs (AMD EPYC).", "Together these used 17 vCPU-minutes."]}}